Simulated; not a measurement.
{"formula": "SrMgOsO6", "space_group": "P312", "property": "electric field gradients and quadrupole couplings", "method": {"name": "r²SCAN", "program": "dft", "known_error": "These runs use's own PAW data, which differ from the ground state's."}, "notes": ["The gradients are for atoms at rest. Vzz is the tensor's principal value of largest size. A coupling is the size of eQVzz/h, for the isotope's tabulated quadrupole moment Q (Stone, IAEA, INDC(NDS)-0833, 2021).", "Spin–orbit coupling is left out, which can move the gradients at and beside Os. In our tests it moved some heavy elements' by next to nothing, and Bi's in Bi₂Se₃ by over half.", "We haven't compared a gradient at Os with measurement, so the known error doesn't cover it.", "The remaining notes are on the crystal's structure and ground state.", "The gap in r²SCAN is typically 20 to 30% too narrow, by our tests."], "structure": {"cell": {"a": 5.211, "c": 5.259}, "sites": [["Sr", "1a", 0, 0, 0], ["Mg", "1d", "1/3", "2/3", 0.5], ["Os", "1f", "2/3", "1/3", 0.5], ["O", "6l", 0.3931, 0.029, 0.7016]], "relaxed_in": "r²SCAN", "starting_structure": "a calculated one from the Alexandria database"}, "values": {"sites": {"Sr": {"Vzz_1e21_V_per_m2": -1.99, "asymmetry": 0.0, "isotope": "87Sr", "quadrupole_coupling_size_MHz": 14.6, "highest_NQR_line_MHz": 2.44}, "Mg": {"Vzz_1e21_V_per_m2": 0.088, "asymmetry": 0.0, "isotope": "25Mg", "quadrupole_coupling_size_MHz": 0.425, "highest_NQR_line_MHz": 0.127}, "Os": {"Vzz_1e21_V_per_m2": -0.76, "asymmetry": 0.0, "Vzz_axis": "along c", "isotope": "189Os", "quadrupole_coupling_size_MHz": 15.8, "highest_NQR_line_MHz": 7.9}, "O": {"Vzz_1e21_V_per_m2": -4.94, "asymmetry": 0.7, "isotope": "17O", "quadrupole_coupling_size_MHz": 3.06, "highest_NQR_line_MHz": 0.849}}}, "ground_state": {"method": "r²SCAN", "program": "dft", "energy_above_hull_meV_per_atom": 23, "magnetic_order": "none"}, "notes_on_the_results": {"notes": ["By Löwdin's projections in the DFT code, Os's d orbitals hold 5.34 electrons, and dxy + dx²−y² − (dxz + dyz)/2 − dz² is +0.03, with z along the axis of Vzz. These counts move charge from anions to cations, so they compare only between sites with like neighbours, and to about 0.03 electron. A positive imbalance makes Vzz more positive, but uneven p orbitals, which aren't counted, often outweigh it."]}, "run_times": {"this_property": ["r²SCAN single point with electric field gradients (9 atoms, 7×7×7 k-mesh): 32 s on 4 vCPUs (Intel Xeon).", "r²SCAN single point (9 atoms, 7×7×7 k-mesh): 21 s on 4 vCPUs (Intel Xeon).", "Together these used 3.5 vCPU-minutes."]}}